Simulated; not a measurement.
{"formula": "Ca3SiO", "space_group": "Pnma", "property": "point defect", "of": {"defect": "interstitial Si"}, "method": {"name": "DD-RSH-CAM supercell at one k-point, with the atoms held where r²SCAN left them after a search in PBEsol, and corrected for its size", "program": "VASP 6.6.1, with our DFT code for the band gap and the permittivities, and pydefect 0.10.1 for the correction", "known_error": "This sort of defect wasn't checked systematically, but donors' levels deeper than 0.1 eV were 0.4 eV from measured ones on average, and anion vacancies' 0.2 eV."}, "notes": ["Those differ slightly, which adds to the error of any difference between the runs, and can by itself fail a check.", "Charges from +4 to −2 were calculated, in a supercell of 80 atoms whose images lie 13.3 Å apart. There, at one mean-value k-point, away from Γ, VASP relaxed 41 defect structures with PBEsol, and then, with r²SCAN, the best at each charge that the defect held. A relaxation stops, often at its first step in the second functional, once it is predicted to gain under 4 meV more in the first or 8 meV in the second, and that gain is counted. One that runs out of steps may have up to 50 meV left. The size correction (after Kumagai and Oba) uses a static permittivity of 28 to 32 by axis, from our DFT code's perturbation theory with r²SCAN. That functional gives this crystal a direct gap of only 0.33 eV, so the permittivity is a rough one, from a coarse k-mesh that avoids the points of high symmetry.", "Each charge's spin was chosen at a k-point that splits degenerate levels, and in PBEsol unless another came close there, so a higher one may be the true one. Only its likeliest places were calculated, so a lower one may have been missed. Only the nearest neighbours are listed, so longer bonds may be left out.", "In our tests on nine oxides of Zn, Cd or main-group metals, DD-RSH-CAM's gap was always wider than the measured one, by 0.7 eV on average. So this gap may be too wide, and levels may lie nearer one edge or both than is given."], "caution": "Some of these results are doubtful; see the notes after them.", "values": {"host_band_gap_eV": 0.54, "stable_charges": null, "transition_levels": [{"charges": "0/-2", "above_valence_band_eV": null, "below_conduction_band_eV": null}]}, "structure": {"cell": {"a": 6.638, "b": 9.396, "c": 6.656}, "sites": [["Ca", "4c", -0.0016, 0.25, 0.035], ["Ca", "8d", 0.2366, 0.5177, 0.2634], ["Si", "4c", 0.0055, 0.25, 0.5009], ["O", "4a", 0, 0, 0]], "relaxed_in": "r²SCAN", "starting_structure": "a measured one from the Crystallography Open Database"}, "ground_state": {"method": "r²SCAN", "program": "our DFT code", "energy_above_hull_meV_per_atom": 0, "magnetic_order": "none"}, "notes_on_the_results": {"notes": ["VASP then ran DD-RSH-CAM on two of the defect's structures and on the perfect cell, with the atoms held. Those are the states that were stable in r²SCAN or might become so, and the hybrid hasn't tested any other charge. The valence-band top is the perfect cell's highest level, moved by r²SCAN's step from its k-point to the true top, and the gap of 0.5 eV is DD-RSH-CAM's by our DFT code. DD-RSH-CAM's share of exact exchange falls from 100% at short range to 7% at long range, which is the inverse of the crystal's electronic permittivity, and is half way between at 0.4 Å.", "As the Fermi level rises through the gap, the defect's charge seems to go from 0 to −2. (0/−2) isn't settled: at a charge of −1, the search for a trapped hole found only one that has at most a quarter of its orbital on any one atom, and whose depth this method can't give. Such a carrier can still be a small polaron that one atom shares with its neighbours. By r²SCAN or r²SCAN+rVV10, with the self-interaction taken out, most that we examined had over two thirds of their orbital on seven atoms. Whatever that state's energy, the charges 0 and −2 cross 0.09 eV above the valence-band top and 0.44 eV below the conduction-band bottom. The charge of 0 may not be stable at all, since the state at a charge of −1 may lie lower. No positive state was found to be stable in the gap.", "Counting from the valence-band top, the study from r²SCAN's energies, in HSE06's gap of 0.6 eV, has (0/−2) unsettled at 0.13 eV. Not all of that study's levels are settled.", "At a charge of 0, with two unpaired electrons and 53% of the atoms' spin on two Si, it has 1 Si at 2.18 Å, and one Si atom has moved 1.1 Å away from it. At a charge of −2, it has 1 Si at 2.30 Å, and one Si atom has moved 1.2 Å away from it.", "At a charge of +2, 0 and −2 at least one starting structure didn't settle, or rearranged the whole cell, and is left out.", "The remaining notes are on the crystal's structure and ground state.", "In r²SCAN, a gap as narrow as this crystal's is often half the real one, or less."]}, "run_times": {"this_property": ["Our DFT code, r²SCAN DFPT permittivity and Born charges with their ground state (20 atoms, 96 k-points, 968-point k-mesh for the density and further k-points of its own for the field's response): 5.1 min on 16 vCPUs (AMD EPYC).", "Our DFT code, RPA@r²SCAN dielectric matrix at one q-point with its ground state (20 atoms, 2 k-points, 1,732 empty bands, 150 eV screening cutoff): 73 s on 16 vCPUs (AMD EPYC).", "Our DFT code, DD-RSH-CAM single point (20 atoms, 32 k-points): 3.5 min on 16 vCPUs (AMD EPYC).", "Our DFT code, r²SCAN single point (20 atoms, 24 k-points): 11 s on 4 vCPUs (AMD EPYC).", "Our DFT code, HSE06 single point (20 atoms, 32 k-points): 1.8 min on 16 vCPUs (AMD EPYC).", "Our DFT code, r²SCAN single point with band energies (20 atoms, 54 k-points, bands at 4 k-points): 20 s on 4 vCPUs (AMD EPYC).", "Our DFT code, r²SCAN DFPT permittivity and Born charges with their ground state (20 atoms, 24 k-points): 2.4 min on 16 vCPUs (AMD EPYC).", "Our DFT code, r²SCAN DFPT Γ-point phonons with their ground state (20 atoms, 24 k-points): 23 min on 16 vCPUs (AMD EPYC).", "pydefect, finite-size charge corrections, 46 runs: 2 to 4 s each on 4 vCPUs, summing to 1.9 min.", "Its runs, timed or not, include those on the perfect crystal, and the semilocal search for the defect's structures."]}}